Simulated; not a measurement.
{"property": "adsorption energy", "adsorbate": "SiI4", "adsorbate_name": "silicon tetraiodide", "adsorbate_formula": "I4Si", "surface": "bare RuAl(110)", "series": ["Adsorption of the compounds SiX4 on bare RuAl(110), changing the ligands", "Adsorption of the compounds MI4 on bare RuAl(110), changing the central atom M", "Adsorption of SiI4 on bare silicides and aluminides, changing the compound"], "definition": "The energy of the slab with one adsorbate, less those of the relaxed clean slab and the free adsorbate, so that a negative one means binding. It has no zero-point, thermal or spin–orbit term.", "method": "Plane-wave PAW DFT, with a dipole correction and Gaussian smearing of 0.2 eV, extrapolated to none. r²SCAN+rVV10 relaxed the slabs at a cutoff of 570 eV with a shifted 2×2 mesh, and their energies are single points with a Γ-centred 3×3 mesh. rev-vdW-DF2 and vdW-DF2 each relaxed the lowest structure and its references again, with no search of its own (so a looser form may be lower in it) and with the slab scaled to its own lattice, at 510 eV (570 for vdW-DF2). The free adsorbate is in a box, at Γ with 0.01 eV of smearing. The DFT code's cutoffs are the middle of a smooth edge, and its single points have its search for lower electronic states. The slab's runs have no spin, though r²SCAN+rVV10 would lower the clean one's free energy at this smearing by 0.04 eV by making it magnetic, which is probably an artefact.", "slab": "The slab was cut from the bulk crystal, with 4 atomic layers. The lowest 2 are held at the bulk's places. Its cell has 32 Ru and 32 Al, and one adsorbate on one side, which is 1.00 per nm².", "search": "The learned potential PET-MAD with D3 and another learned potential proposed poses from 208 starts and 48 further moves. DFT took a few steps in 10 trials, and went on to relax 4. The search was for the whole molecule, and didn't look for its reactions, whose products may lie much lower. Starts were put in contact, so a barrier may lie between the gas and a structure here.", "known_errors": "Against 16 measured energies of NH₃ and small organic molecules on Cu, Ag, Au and Pt, r²SCAN+rVV10 failed our check. It missed them by 0.22 eV on average (31% of their mean), always binding too strongly, and changes between like cases by 0.22 eV (42%). The other methods' errors in the energies were 11% in rev-vdW-DF2, 34% in vdW-DF2 and 55% in RPBE (4 cases). None of those adsorbates had Si. Against the RPA on its own structures, on Cu, Ru, Mo and TiN, r²SCAN+rVV10 bound molecules more strongly by 0.42 eV on average (44%, in 38 cases), and atoms and radicals by 0.45 eV (12%, in 17). rev-vdW-DF2 did so by 21% and 13%. In 70 random cases, two searches that were at least as thorough as this one differed by over 0.05 eV in five (by up to 1.2 eV, or about 50%), and in a sixth only one of them found a minimum with the molecule whole. So a lower structure is missed in a few per cent or more. In 25 cases, 1.3 to 2 times the area moved the energy by 0.02 eV on average (1%), and 0.19 at most. On ten metallic faces two more held layers moved CO's and O's energies by 0.06 eV on average (2%), and by 0.13 at most.", "why_null": {"rev-vdW-DF2": "It didn't keep this form in that functional. It is split into ISi (bonded to the surface's Ru) and 3 × I (bonded to the surface's Ru). Within the adsorbate 3 I–Si bonds opened.", "vdW-DF2": "It didn't keep this form in that functional. It is split into Si (bonded to the surface's Ru) and 4 × I (bonded to the surface's Ru). Within the adsorbate 4 I–Si bonds opened."}, "lower_product_from_another_start": {"about": "So in r²SCAN+rVV10 the whole adsorbate is at best metastable. The barrier to this wasn't calculated and may be high, and other products may lie lower.", "binding": "It is split into ISi (bonded to the surface's Ru) and 3 × I (bonded to the surface's Ru). Within the adsorbate 3 I–Si bonds opened.", "energy_from_the_same_zero_eV": {"r²SCAN+rVV10": -7.06, "rev-vdW-DF2": -6.49, "vdW-DF2": -4.6}}, "log10_of_the_desorption_rate_per_s": {"about": "Only an estimate, which takes the binding energy for the barrier. Its prefactor of 1e16 per second is assumed, and could be off by two or three powers of ten. Each 0.1 eV of error in the energy is about another, and r²SCAN+rVV10 mostly binds too strongly, so the true rate is probably higher. A reaction may come first.", "150 °C": {"r²SCAN+rVV10": -16}, "300 °C": {"r²SCAN+rVV10": -7}}, "in_r²SCAN+rVV10": {"geometry": {"about": "A bond here is a distance within 0.4 Å of the sum of two covalent radii, or 0.3 Å with H.", "binding": "2 of its I are each bonded to 1 Al and 2 Ru of the surface; its Si is bonded to 1 Al of the surface.", "bonds_to_the_surface": {"adsorbate I (which had bonds to 1 Si) to surface Ru": {"ang": [2.75, 2.75, 2.75, 2.75], "bond_index_ICOBI": [0.29, 0.29, 0.29, 0.29]}, "adsorbate I (which had bonds to 1 Si) to surface Al": {"ang": [2.84, 2.84], "bond_index_ICOBI": [0.36, 0.36]}, "adsorbate Si (which had bonds to 4 I) to surface Al": {"ang": [2.64], "bond_index_ICOBI": [0.53]}}, "height_of_its_lowest_I_over_the_outermost_Al_and_Ru_ang": 2.29, "its_most_changed_bonds_free_and_adsorbed_ang": {"I–Si": [[2.438, 2.835], [2.438, 2.835], [2.438, 2.526], [2.438, 2.526]]}, "largest_move_in_the_slab_but_for_H_ang": {"Al": 0.16}, "shortest_distance_to_its_periodic_images_ang": 6.58}, "parts_of_the_energy_eV": {"straining_the_slab": 0.25, "straining_the_adsorbate": 2.26, "joining_the_two_in_those_shapes": -5.18}, "rVV10's_term_within_the_whole_eV": -0.82, "bader_charges_e": {"net_on_the_adsorbate's_atoms": -0.94, "at_its_closest_bonds_before_and_after": {"surface Ru": [-1.84, -1.66], "adsorbate I (which had bonds to 1 Si)": [-0.51, -0.34], "adsorbate Si (which had bonds to 4 I)": [2.04, 0.69], "surface Al": [1.72, 1.94]}}, "dipole_of_the_free_adsorbate_debye": 0.02, "work_function_clean_and_covered_eV": [4.82, 5.13], "d_band_centre_of_the_clean_site_from_the_fermi_level_eV": {"Ru": -0.92}, "vibrations": {"about": "Harmonic and unscaled. The slab is fixed but for atoms bonded to the adsorbate (unless 6.5 or more times as heavy as their partner), so some modes are partly the slab's. The zero-point change is with all of it fixed. The adsorbed list has only modes with over 12% of their kinetic energy on the adsorbate, so it may lack the I–Ru, Al–I and Al–Si stretching against the surface, in which mostly the slab's lighter atom moves. Modes against the surface are rough, and those under 100 cm⁻¹ aren't listed.", "free_per_cm": [404, 402, 402, 168], "adsorbed_per_cm": [341, 312, 237, 154, 142, 100], "change_of_zero_point_energy_on_adsorption_eV": -0.01}, "structure": {"about": "In Å, from the slab's nearest atom, with z along the outward normal.", "cell_ang": [[11.907, 0.0, 0.0], [-5.954, 8.42, 0.0], [0.0, 0.0, 27.0]], "adsorbate": ["Si 0.00 -0.01 2.64", "I -2.01 -0.01 4.16", "I 0.00 2.80 2.23", "I 2.03 -0.01 4.15", "I 0.00 -2.81 2.23"], "nearest_atoms_of_the_slab": ["Al 0.00 0.00 0.00", "Ru 1.50 2.15 0.02", "Ru -1.49 2.15 0.02", "Ru -1.50 -2.15 0.02", "Ru 1.49 -2.16 0.02", "Al 0.00 -4.32 -0.17", "Al 0.00 4.32 -0.17", "Al 2.93 0.00 -0.04", "Al -2.93 0.00 -0.04", "Al -2.98 -4.21 -0.08"]}}, "orbital_levels_from_the_vacuum_eV": {"about": "An empty level within 1.2 eV of the vacuum is left out.", "r²SCAN+rVV10": {"free_adsorbate": {"highest_filled": -6.88, "lowest_empty": -3.25}}}, "runs_below": "They are those on the slab with its adsorbate, and any that ran out of memory. The references' had like inputs, and are left out with their warnings. The first steps were stopped after six on purpose, which the DFT code can call a failure.", "run_times": ["relaxations with a learned potential, and not DFT (69 atoms): 32 s on one shared H100.", "search for poses with the learned potential PET-MAD-S 1.6.0 and D3 (69 atoms): 775 s on 16 vCPUs (AMD EPYC).", "r²SCAN+rVV10 first steps from several poses in the DFT code, 3 runs (69 atoms): 434 to 1,047 s each on 8 vCPUs (AMD EPYC, Intel Xeon).", "r²SCAN+rVV10 relaxation, 3 runs (69 atoms): 57 to 562 s each on 8 vCPUs (AMD EPYC, Intel Xeon).", "r²SCAN+rVV10 forces at displaced structures, for vibrations, in the DFT code (69 atoms): 2,359 s on 8 vCPUs (AMD EPYC).", "r²SCAN+rVV10 single point, 2 runs (69 atoms): 256 to 772 s each on 8 vCPUs (AMD EPYC, Intel Xeon).", "rev-vdW-DF2 relaxation, 2 runs (69 atoms): 155 to 467 s each on 8 vCPUs (AMD EPYC, Intel Xeon).", "rev-vdW-DF2 single point, 2 runs (69 atoms): 64 to 93 s each on 8 vCPUs (AMD EPYC, Intel Xeon).", "vdW-DF2 relaxation, 2 runs (69 atoms): 111 to 656 s each on 8 vCPUs (AMD EPYC).", "vdW-DF2 single point, 2 runs (69 atoms): 98 to 147 s each on 8 vCPUs (Intel Xeon)."]}